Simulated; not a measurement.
{"formula": "MoFe2P12", "space_group": "Pbcn", "property": "self-trapping of a carrier as a small polaron", "of": {"carrier": "electron"}, "method": {"name": "r²SCAN supercell at one k-point, searched from several distortions in PBEsol, with the carrier's self-interaction avoided by taking its energy from an orbital of the distorted, neutral cell and its forces from a run with a twentieth of it", "program": "VASP 6.6.1, with our DFT code for the permittivities", "known_error": "In 34 cases in oxides and halides, of which only three were free holes, it agreed with measurement on whether a carrier traps itself."}, "notes": ["A starting distortion around a single atom was calculated for Fe and Mo, and for no other element. The ions of Fe are kept low-spin, and the method hasn't been tested on them.", "Only a few of the crystal's bonds and sites were distorted, so a trap elsewhere isn't ruled out.", "The remaining notes are on the crystal's structure and ground state.", "r²SCAN puts the magnetic metals Cr, Fe and Co too low in energy beside many of their compounds, so one that has been made can seem unstable, most of all where that element is among its competing phases."], "caution": "The crystal's structure or ground state is in some doubt; see the notes after the results.", "structure": {"cell": {"a": 13.734, "b": 5.676, "c": 11.102}, "sites": [["Mo", "4c", 0, 0.1001, 0.25], ["Fe", "8d", 0.1505, 0.3961, 0.5417], ["P", "8d", 0.0081, 0.2461, 0.6012], ["P", "8d", 0.0872, 0.4381, 0.3559], ["P", "8d", 0.0917, 0.235, 0.0609], ["P", "8d", 0.1686, 0.016, 0.8044], ["P", "8d", 0.1893, 0.3807, 0.7295], ["P", "8d", 0.2025, 0.0315, 0.5002]], "relaxed_in": "r²SCAN", "starting_structure": "a measured one from the Crystallography Open Database"}, "values": {"trapping_energy_eV": 0.0}, "ground_state": {"method": "r²SCAN", "program": "our DFT code", "energy_above_hull_meV_per_atom": 3, "magnetic_order": "none"}, "notes_on_the_results": {"notes": ["The supercell has 120 atoms, and its images lie 11.4 Å apart. In that cell, at one mean-value k-point, away from Γ, VASP relaxed four starting distortions with PBEsol, in which none bound the electron, and then the likeliest of them with r²SCAN. In r²SCAN, at that k-point, the undistorted cell's lowest empty orbital is 51% on P, 28% on Fe and 21% on Mo, counting only what lies within spheres about the atoms, which would miss much of it if it is s-like.", "No self-trapped electron was found. From the likeliest starting structure it spread too far to count as localised in both functionals, even when the forces that it exerts on the atoms were artificially increased. So the trapping energy is given as 0. A large polaron, wider than the cell, isn't ruled out.", "The remaining notes are on the crystal's structure and ground state.", "In r²SCAN, a gap as narrow as this crystal's is often half the real one, or less."]}, "run_times": {"this_property": ["Our DFT code, r²SCAN single point (60 atoms, 12 k-points): 29 s on 4 vCPUs (AMD EPYC).", "Our DFT code, r²SCAN DFPT permittivity and Born charges with their ground state (60 atoms, 12 k-points): 30 min on 16 vCPUs (AMD EPYC).", "Our DFT code, r²SCAN DFPT Γ-point phonons with their ground state (60 atoms, 12 k-points): 11 h on 16 vCPUs (AMD EPYC)."]}}